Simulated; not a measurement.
{"formula": "PdCu3Au4", "space_group": "P4/mmm", "property": "electric field gradients and quadrupole couplings", "method": {"name": "r²SCAN", "program": "our DFT code", "known_error": "These runs use's own PAW data, which differ from the ground state's."}, "notes": ["The gradients are for atoms at rest. Vzz is the tensor's principal value of largest size. A coupling is the size of eQVzz/h, for the isotope's tabulated quadrupole moment Q (Stone, IAEA, INDC(NDS)-0833, 2021). A site's number counts its element's sites in the structure's order.", "Spin–orbit coupling is left out, which can move the gradients at and beside Au. In our tests it moved some heavy elements' by next to nothing, and Bi's in Bi₂Se₃ by over half.", "At Pd, Cu1 and Cu2, a coarser mesh of k-points may change the gradient by up to a quarter, or by 0.04 × 10²¹ V/m² where it is small."], "caution": "Some of these results are doubtful; see the notes after them.", "structure": {"cell": {"a": 2.904, "c": 14.163}, "sites": [["Pd", "1a", 0, 0, 0], ["Cu", "1b", 0, 0, 0.5], ["Cu", "2g", 0, 0, 0.256], ["Au", "2h", 0.5, 0.5, 0.1365], ["Au", "2h", 0.5, 0.5, 0.3781]], "relaxed_in": "r²SCAN", "starting_structure": "a calculated one from the Materials Project"}, "values": {"sites": {"Pd": {"Vzz_1e21_V_per_m2": 0.68, "asymmetry": 0.0, "isotope": "105Pd", "quadrupole_coupling_size_MHz": 10.9, "highest_NQR_line_MHz": 3.27}, "Cu1": {"Vzz_1e21_V_per_m2": -0.71, "asymmetry": 0.0, "isotope": "63Cu", "quadrupole_coupling_size_MHz": 3.78, "highest_NQR_line_MHz": 1.89}, "Cu2": {"Vzz_1e21_V_per_m2": -0.66, "asymmetry": 0.0, "isotope": "63Cu", "quadrupole_coupling_size_MHz": 3.52, "highest_NQR_line_MHz": 1.76}, "Au1": {"Vzz_1e21_V_per_m2": 3.04, "asymmetry": 0.0, "Vzz_axis": "along c", "isotope": "197Au", "quadrupole_coupling_size_MHz": 40.2, "highest_NQR_line_MHz": 20.1}, "Au2": {"Vzz_1e21_V_per_m2": 5.4, "asymmetry": 0.0, "Vzz_axis": "along c", "isotope": "197Au", "quadrupole_coupling_size_MHz": 71.4, "highest_NQR_line_MHz": 35.7}}}, "ground_state": {"method": "r²SCAN", "program": "our DFT code", "energy_above_hull_meV_per_atom": 10, "magnetic_order": "none"}, "notes_on_the_results": {"notes": ["At Au1, a coarser mesh of k-points changes the gradient by 7%.", "By Löwdin's projections in our DFT code, Au1's d orbitals hold 9.75 electrons, and dxy + dx²−y² − (dxz + dyz)/2 − dz² is 0.00, with z along the axis of Vzz; Au2's d orbitals hold 9.76 electrons, and dxy + dx²−y² − (dxz + dyz)/2 − dz² is −0.01, with z along the axis of Vzz. These counts move charge from anions to cations, so they compare only between sites with like neighbours, and to about 0.03 electron. A positive imbalance makes Vzz more positive, but uneven p orbitals, which aren't counted, often outweigh it.", "The gradient at Pd is what is left of large parts that cancel. In our repeats of gradients over 0.3 × 10²¹ V/m² that passed our other checks, our DFT code's and VASP's sizes differed by over a quarter at 3 of 36 sites of Pd.", "The gradient at Au1 and Au2 is less sure than the known error says. Those of linear gold(I) were 11 to 38% too small, and those of square-planar gold(III) up to 1.9 mm/s off, most of all where the measured one is near zero."]}, "run_times": {"this_property": ["Our DFT code, r²SCAN single point with electric field gradients (8 atoms, 3,136 k-points): 72 s on 4 vCPUs (Intel Xeon).", "Our DFT code, r²SCAN single point with electric field gradients on a coarser k-mesh as a check (8 atoms, 1,452 k-points): 53 s on 4 vCPUs (Intel Xeon).", "Our DFT code, r²SCAN single point (8 atoms, 864 k-points): 32 s on 4 vCPUs (AMD EPYC).", "Together these used 10 vCPU-minutes."]}}